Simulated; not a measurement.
{"formula": "Rb(H2SeO3)(HSeO3)", "space_group": "P2_12_12_1", "property": "relaxed structure and ground state", "method": {"name": "optB88-vdW", "program": "VASP 6.6.1", "in_general": "The crystal is relaxed with density functional theory in VASP, a plane-wave PAW code, using optB88-vdW, a nonlocal van der Waals functional, with spin. DFT starts from a learned potential's guess (PET-MAD or PET-OMat) where that lies near the starting structure, and from the starting structure too where the guess goes far. A few collinear magnetic orders are tried wherever a moment survives, and the relaxation keeps the starting symmetry unless such an order lowers it. All this is at 0 K, for perfectly ordered crystals, without zero-point energy, spin–orbit coupling or a Hubbard U. VASP gives the energies, forces and stresses, and our own optimiser moves the atoms and the cell, with the stress corrected for the finite cutoff."}, "structure": {"cell": {"a": 5.922, "b": 6.215, "c": 17.794}, "sites": [["Rb", "4a", 0.0168, 0.0262, 0.3317], ["H", "4a", 0.0339, 0.2552, 0.7143], ["H", "4a", 0.1448, 0.0467, 0.1398], ["H", "4a", 0.2291, 0.7032, 0.5182], ["Se", "4a", 0.0216, 0.9106, 0.9949], ["Se", "4a", 0.039, 0.4433, 0.8569], ["O", "4a", 0.0376, 0.4467, 0.4114], ["O", "4a", 0.0471, 0.7268, 0.8353], ["O", "4a", 0.1807, 0.3255, 0.7866], ["O", "4a", 0.207, 0.5626, 0.5476], ["O", "4a", 0.2422, 0.8951, 0.6793], ["O", "4a", 0.2507, 0.0681, 0.9786]], "relaxed_in": "optB88-vdW", "starting_structure": "a measured one from the Crystallography Open Database", "before_relaxation": {"space_group": "P2_12_12_1", "cell": {"a": 5.899, "b": 6.243, "c": 17.909}, "sites": [["Rb", "4a", 0.0121, 0.0163, 0.3322], ["H", "4a", 0.0215, 0.252, 0.7205], ["H", "4a", 0.1486, 0.0346, 0.1354], ["H", "4a", 0.232, 0.7093, 0.5114], ["Se", "4a", 0.0191, 0.9187, 0.9914], ["Se", "4a", 0.0337, 0.4536, 0.855], ["O", "4a", 0.027, 0.4393, 0.4147], ["O", "4a", 0.0588, 0.7203, 0.8285], ["O", "4a", 0.1729, 0.3248, 0.7889], ["O", "4a", 0.2067, 0.5674, 0.5417], ["O", "4a", 0.2417, 0.9059, 0.6752], ["O", "4a", 0.2425, 0.0708, 0.9733]]}}, "values": {"volume_Å3_per_atom": 13.64, "density_g_per_cm3": 3.47, "formation_energy_eV_per_atom": -1.127, "band_gap_eV": 4.01, "least_direct_gap_eV": 4.01, "magnetic_order": "none"}, "measured": ["Measured at an unlisted temperature: a = 5.899 Å, b = 6.243 Å and c = 17.909 Å (Kristallografiya 22, 69, 1977; COD 1530500). The relaxed volume is 0.7% smaller. In the measured cell, the relaxed fractional coordinates put every atom within 0.15 Å of its measured place. One Se atom's 3 nearest O in the measured crystal lie at a mean of 1.71 Å, and in the relaxed one the same atoms lie at a mean of 1.76 Å. Either the calculation or the measurement may be at fault, since published coordinates are often much less sure than the cell."], "notes_on_the_results": {"notes": ["Relaxed Rb(H₂SeO₃)(HSeO₃): space group P2_12_12_1, 48 atoms in the primitive cell, 13.64 Å³ per atom, 3.47 g/cm³", "Neighbours: Rb has 8 O at 2.88 to 3.10 Å [1 more O at 3.68 Å]. H1, H2 and H3 have 1 O at 1.02 to 1.04 Å, and face 1 O at 1.54 to 1.61 Å (O–H···O 172 to 175°). Se1 and Se2 have 3 O at 1.68 to 1.82 Å [SeO₃ trigonal pyramid]. O1 and O6 have 1 H at 1.54 to 1.59 Å on another atom, 1 Se at 1.70 to 1.72 Å and 1 Rb at 2.98 to 3.01 Å. O2 and O4 have 1 H at 1.02 to 1.03 Å, 1 Se at 1.80 to 1.82 Å and 1 Rb at 2.88 to 3.01 Å. O3 has 1 H at 1.61 Å on another atom, 1 Se at 1.68 Å and 2 Rb at 2.94 and 3.04 Å. O5 has 1 H at 1.04 Å, 1 Se at 1.81 Å and 2 Rb at 3.09 and 3.10 Å.", "Formation energy: −1.127 eV per atom, from bcc Rb (space group Im-3m), H₂ molecules, trigonal Se (space group P3_121) and O₂ molecules.", "Magnetism: no moments survive from a start with parallel spins.", "Band gap (optB88-vdW): 4.01 eV, direct, at the zone-boundary point k = (0, 0.5, 0). Here k is in the reciprocal axes of the conventional cell."]}, "run_times": {"this_calculation": ["The learned potential PET-MAD, first guess at the structure, which DFT may not use (48 atoms): 28 s on 4 vCPUs (AMD EPYC).", "VASP, optB88-vdW single point, 2 runs (48 atoms): 3.1 min (9 k-points, spin-polarised, light settings) and 6.2 min (32 k-points) on 32 vCPUs (AMD EPYC).", "The learned potential PET-OMat, finite-difference Hessian to precondition DFT's relaxation (48 atoms): 12 s on 4 vCPUs (Intel Xeon).", "VASP, optB88-vdW relaxation (48 atoms, 9 k-points, 5 steps): 8.6 min on 32 vCPUs (AMD EPYC).", "VASP, optB88-vdW single point with band energies (48 atoms, 18 k-points, bands at 75 k-points): 16 min on 32 vCPUs (AMD EPYC).", "Together these used 18 vCPU-hours."]}}